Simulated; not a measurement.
{"formula": "RbAgSn2Br6", "space_group": "R3", "property": "effective masses", "method": {"name": "r²SCAN+rVV10 without spin–orbit coupling or phonons, as the bare bands' conductivity masses, averaged over each edge's carriers at 300 K", "program": "The DFT code and BoltzTraP2 26.3.1", "known_error": "In our tests against HSE06 with spin–orbit coupling, r²SCAN's mean masses were 8% off for the electrons of 12 semiconductors and 13% off for the holes of nine, which were mostly too light."}, "notes": ["A carrier's mass is the harmonic mean over directions.", "The distance to the next band is the least at one k-point, among the states within 0.1 eV of the edge.", "Spin–orbit coupling on its heavy atoms can change the masses markedly.", "Coordinates of k are in the reciprocal axes of the conventional cell.", "The remaining notes are on the crystal's structure and ground state.", "r²SCAN+rVV10 puts Cu's and Ag's filled d levels too high, so such a compound's gap is typically 1 to 2 eV too narrow, and can close.", "With spin–orbit coupling a gap in r²SCAN+rVV10 is usually too narrow, so it needn't be nearer the real one than the gap without."], "structure": {"cell": {"a": 7.51, "c": 21.227}, "sites": [["Rb", "3a", 0, 0, 0], ["Ag", "3a", 0, 0, 0.4859], ["Sn", "3a", 0, 0, 0.2926], ["Sn", "3a", 0, 0, 0.8081], ["Br", "9b", 0.0279, 0.33, 0.2258], ["Br", "9b", 0.0006, 0.5985, 0.0693]], "relaxed_in": "r²SCAN+rVV10", "starting_structure": "a calculated one from the Alexandria database"}, "values": {"electron_mass_mₑ": 0.86, "electron_masses_by_direction_mₑ": {"in the ab plane": 0.9, "along c": 0.78}, "electron_density_of_states_mass_mₑ": 3.6, "effective_density_of_conduction_states_at_300_K_per_cm3": 1.7e+20, "conduction_bottom_at": "near k = (0, 0.22, 0.56)", "distance_to_the_next_conduction_band_eV": 0.14, "hole_mass_mₑ": 0.45, "hole_masses_by_direction_mₑ": {"in the ab plane": 0.5, "along c": 0.39}, "hole_density_of_states_mass_mₑ": 0.43, "effective_density_of_valence_states_at_300_K_per_cm3": 7.2e+18, "valence_top_at": "Γ", "distance_to_the_next_valence_band_eV": 1.06}, "ground_state": {"method": "r²SCAN+rVV10", "program": "dft", "energy_above_hull_meV_per_atom": 74, "magnetic_order": "none"}, "run_times": {"this_property": ["r²SCAN+rVV10 single point with band energies, 3 runs (10 atoms, 3×3×3 k-mesh): from 7 s (bands at 1 k-point) to 22 s (bands at 35 k-points) on 4 vCPUs (Intel Xeon), summing to 44 s.", "r²SCAN+rVV10 single point with band energies, 4 runs (10 atoms, 3×3×3 k-mesh): from 12 s (bands at 267 k-points) to 35 s (bands at 320 k-points) on 16 vCPUs (Intel Xeon), summing to 98 s.", "BoltzTraP2, band interpolation and Boltzmann transport (10 atoms, 4 bands, 547 irreducible k-points): 21 s on 4 vCPUs (Intel Xeon).", "Together these used 30 vCPU-minutes."]}}